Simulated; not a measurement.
{"formula": "Y2Cd3Pb3", "space_group": "Pmmm", "property": "electric field gradients and quadrupole couplings", "method": {"name": "r²SCAN", "program": "dft", "known_error": "In our tests on 74 crystals, 83 quadrupole couplings of various elements lay typically 10% from the measured ones, and within 25% four times in five, though small ones can be far off."}, "notes": ["The gradients are for atoms at rest. Vzz is the tensor's principal value of largest size. A site's number counts its element's sites in the structure's order.", "Spin–orbit coupling is left out, which can move the gradients at and beside Pb. In our tests it moved some heavy elements' by next to nothing, and Bi's in Bi₂Se₃ by over half.", "We haven't compared a gradient at Pb1, Pb2 and Pb3 with measurement, so the known error doesn't cover it."], "values": {"sites": {"Y": {"Vzz_1e21_V_per_m2": 1.58, "asymmetry": 0.19}, "Cd1": {"Vzz_1e21_V_per_m2": -5.99, "asymmetry": 0.43, "Vzz_axis": "along c"}, "Cd2": {"Vzz_1e21_V_per_m2": 4.71, "asymmetry": 0.5, "Vzz_axis": "along c"}, "Pb1": {"Vzz_1e21_V_per_m2": 51.7, "asymmetry": 0.0}, "Pb2": {"Vzz_1e21_V_per_m2": 54.6, "asymmetry": 0.36}, "Pb3": {"Vzz_1e21_V_per_m2": 33.5, "asymmetry": 0.22}}}, "structure": {"cell": {"a": 4.604, "b": 4.948, "c": 9.02}, "sites": [["Y", "2q", 0, 0, 0.2507], ["Cd", "1e", 0, 0.5, 0], ["Cd", "2t", 0.5, 0.5, 0.2364], ["Pb", "1b", 0.5, 0, 0], ["Pb", "1d", 0.5, 0, 0.5], ["Pb", "1g", 0, 0.5, 0.5]], "relaxed_in": "r²SCAN", "starting_structure": "a calculated one from the Alexandria database"}, "ground_state": {"method": "r²SCAN", "program": "dft", "energy_above_hull_meV_per_atom": 8, "magnetic_order": "none"}, "notes_on_the_results": {"notes": ["At Y, Pb1, Pb2 and Pb3, a coarser mesh of k-points may change the gradient by up to a quarter, or by 0.04 × 10²¹ V/m² where it is small."]}, "run_times": {"this_property": ["r²SCAN single point with electric field gradients, 2 runs (8 atoms): 20 s (900 k-points) and 45 s (1,872 k-points) on 16 vCPUs (Intel Xeon)."]}}